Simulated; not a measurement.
{"formula": "Cs2TcF6", "space_group": "P-3m1", "property": "altermagnetism and spin splitting", "method": {"name": "r²SCAN", "program": "dft", "known_error": "Its classing of a given order agreed with a second analysis for all 137 antiferromagnets in our tests, so it is as sure as the calculated order and structure."}, "notes": ["These values belong to the calculated collinear order, which may well not be the real one, and another order would have others.", "The remaining notes are on the crystal's structure and ground state.", "r²SCAN can choose the wrong magnetic order, or give one to a crystal that really has none."], "caution": "The crystal's structure or ground state is in some doubt; see the notes after the results.", "values": {"is_altermagnet": false, "largest_spin_moment_within_a_sphere_μB": 1.73}, "structure": {"cell": {"a": 6.264, "c": 4.984}, "sites": [["Cs", "2d", "1/3", "2/3", 0.2972], ["Tc", "1a", 0, 0, 0], ["F", "6i", 0.1496, 0.8504, 0.7842]], "relaxed_in": "r²SCAN", "starting_structure": "a measured one from the Crystallography Open Database"}, "ground_state": {"method": "r²SCAN", "program": "dft", "energy_above_hull_meV_per_atom": 0, "magnetic_order": "antiferromagnetic"}, "notes_on_the_results": {"notes": ["In the calculated order, spins are opposed in all of the Tc–Tc pairs at 4.98 Å and in 2/3 at 6.26 Å. The real crystal's pattern can be another.", "It isn't an altermagnet, since a translation takes one spin's atoms to the other's, which makes the two spins' bands the same at every k-point. None of the orders that were searched is one.", "The remaining notes are on the crystal's structure and ground state.", "An estimate puts this formula's other structure higher. It rests on a stored DFT result in the DFT code's r²SCAN.", "Without a U, the gap in r²SCAN of a compound with moments on an open d shell can be several times too narrow."]}}